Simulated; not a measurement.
{"formula": "Mg4TiN4", "space_group": "P-1", "property": "point defect", "of": {"defect": "O on N's site", "site": ["N", "2i", 0.3404, 0.3196, 0.5267]}, "method": {"name": "HSE06 supercell at one k-point, with the atoms held where r²SCAN left them after a search in PBEsol, and corrected for its size", "program": "VASP 6.6.1, with our DFT code for the band gap and the permittivities, and pydefect 0.10.1 for the correction"}, "notes": ["Only the nearest neighbours are listed, so longer bonds may be left out.", "The remaining notes are on the crystal's structure and ground state.", "The gap in r²SCAN is typically 20 to 30% too narrow, by our tests."], "caution": "Some of these results are doubtful; see the notes after them.", "values": {"host_band_gap_eV": 2.78, "stable_charges": [1, 0], "further_charges_may_be_stable": true, "transition_levels": [{"charges": "+1/0", "above_valence_band_eV": 2.74, "below_conduction_band_eV": 0.04, "kind": "shallow donor"}]}, "structure": {"cell": {"a": 5.424, "b": 5.443, "c": 8.218, "alpha": 70.68, "beta": 83.59, "gamma": 68.87}, "sites": [["Mg", "2i", 0.2267, 0.3235, 0.2957], ["Mg", "2i", 0.2366, 0.5549, 0.9259], ["Mg", "2i", 0.242, 0.9793, 0.0867], ["Mg", "2i", 0.2548, 0.7401, 0.5028], ["Ti", "2i", 0.2222, 0.1072, 0.7301], ["N", "2i", 0.0063, 0.9148, 0.696], ["N", "2i", 0.01, 0.309, 0.8792], ["N", "2i", 0.3404, 0.3196, 0.5267], ["N", "2i", 0.4929, 0.8088, 0.8915]], "relaxed_in": "r²SCAN", "starting_structure": "a calculated one from the Materials Project"}, "ground_state": {"method": "r²SCAN", "program": "our DFT code", "energy_above_hull_meV_per_atom": 34, "magnetic_order": "none"}, "notes_on_the_results": {"notes": ["Charges from +1 to −1 were calculated, in a supercell of 72 atoms whose images lie 10.2 Å apart. There, at one mean-value k-point, away from Γ, VASP relaxed twelve defect structures with PBEsol, and then, with r²SCAN, the best at each charge that the defect held. A relaxation stops, often at its first step in the second functional, once it is predicted to gain under 4 meV more in the first or 8 meV in the second, and that gain is counted. One that runs out of steps may have up to 50 meV left. The size correction (after Kumagai and Oba) uses a static permittivity of 11.7 to 13.0 by axis. Of three sites it is on the one that is lowest at a charge of +1, by 0.40 and 0.52 eV in PBEsol. Its other charges were started only there, and on another site its levels may differ. Of the four sites that N has, only three were calculated.", "VASP then ran HSE06 on two of the defect's structures and on the perfect cell, with the atoms held. Those are the states that were stable in r²SCAN or might become so, and the hybrid hasn't tested any other charge. The valence-band top is the perfect cell's highest level, moved by r²SCAN's step from its k-point to the true top, and the gap of 2.8 eV is HSE06's by our DFT code.", "As the Fermi level rises through the gap, the defect's charge goes from +1 to 0. (+1/0) is shallow: no deeper state of its electron was found, and a hydrogen-like model with a calculated band mass of 0.48 free-electron masses binds it by roughly 0.043 eV. No negative state was found to be stable in the gap.", "Counting from the valence-band top, the study from r²SCAN's energies, in the same gap, has (+1/0) shallow, about 0.043 eV from the conduction-band bottom by a hydrogen-like model.", "At a charge of +1, it has 1 Ti at 1.95 Å and 3 Mg at 2.03 to 2.12 Å, where N had 1 Ti at 1.89 Å and 3 Mg at 2.05 to 2.11 Å.", "In HSE06 some of the charge is in a band at a charge of 0, so that state is left out.", "At a charge of −1 the extra electrons spread widely from each of the search's usual starting structures that settled in PBEsol, whose conduction band lies too low. So four distorted starting structures were relaxed again at a k-point where that band lies 0.61 eV higher. None gave a settled structure with those electrons localised in the gap. A DX centre isn't ruled out.", "These further numbers aren't settled. A state at a charge of 0 isn't counted, since some of the charge is in a band. If it is counted, then by HSE06's own states, at +1 and 0, (+1/0) lies 0.01 eV below the conduction-band bottom. The energy of so spread an electron depends on the cell. At its one k-point, the perfect crystal's lowest empty level lies 0.42 eV above the conduction-band bottom, and the electron gains up to 0.15 eV by exchange with itself.", "A shallow level's depth isn't the hybrid's own, since the model takes its mass and permittivity from the study in r²SCAN. HSE06 often makes so wide a gap too narrow, by a few tenths of an eV or, in the widest, by over 2 eV, so levels may lie further from one edge or both than is given, and one just inside the true gap may be missed."], "on_the_method": {"known_error": "Twenty donors' levels were 0.13 eV from measured ones on average, but the eight deeper than 0.1 eV were 0.3 off and the worst 1.2."}}, "run_times": {"this_property": ["Our DFT code, r²SCAN single point (18 atoms, 60 k-points): 14 s on 4 vCPUs (Intel Xeon 6975P-C).", "Our DFT code, HSE06 single point with band energies (18 atoms, 60 k-points, bands at 1 k-point): 93 s on 16 vCPUs (Intel Xeon).", "Our DFT code, r²SCAN single point with band energies (18 atoms, 120 k-points, bands at 4 k-points): 26 s on 4 vCPUs (Intel Xeon Platinum 8488C).", "Our DFT code, r²SCAN DFPT Γ-point phonons, permittivity and Born charges with their ground state (18 atoms, 75 k-points, further k-points of its own for the field's response): 61 s on 16 vCPUs (AMD EPYC).", "pydefect, finite-size charge corrections, 12 runs: 2 to 4 s each on 4 vCPUs (AMD EPYC), summing to 35 s.", "Its runs, timed or not, include those on the perfect crystal, and the semilocal search for the defect's structures."]}}